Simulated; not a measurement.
{"formula": "Sn2MoO6", "space_group": "P4_2/mnm", "property": "orbital make-up of the electronic states", "method": {"name": "r²SCAN+U (U = 2.7 eV on Mo), with Löwdin's projections of the states", "program": "our DFT code", "known_error": "In our tests on eleven compounds of Cr to Ni, VASP's U, which acts on other orbitals than our DFT code's, gave the d states 1 to 9 points more of the valence edge, in one made the lowest empty state another band's, and moved the d states' centre up by up to 0.4 eV and the anion's p down by up to 0.6 in the five where those were compared, while another choice of orbitals often changes a share by 10 to 60% of itself."}, "notes": ["Our DFT code projects the states on free atoms' orbitals, made orthogonal by Löwdin's method, and our own script averages over energy, so counts and shares are approximate.", "A shell's centre is the mean energy of the middle 80% of its filled states, over all its element's atoms, and its marks are the means around their 10% and 90% points. Its count includes its share of the bonds, so a formally empty shell has one too.", "What a shell has below the lowest energy that is counted, as in the 2s bands of N, O and F, is left out, so its count can be short.", "Energies are from the valence-band top, and states are counted down to −12 eV, or −17 for Sn 5s. A shell may have gaps between its marks, so its centre is a mean and needn't be a level. Weight in a distant band can pull a mark far out, and the centre too.", "The U lowers the filled states of the shell that it acts on and raises the empty ones, so these figures depend on its size.", "The shares of the highest filled and the lowest empty state are means over any states that are degenerate with them. Those within 0.3 eV can differ, since a flatter band nearby can outweigh that state.", "The rest of the states lies in shells that aren't named, such as most elements' outer s, or in no orbital, as between the atoms. Most metals' empty p shells aren't projected on, so their neighbours' counts and shares take in part of that weight.", "These states are calculated without spin–orbit coupling, which would split Sn 5p.", "The remaining notes are on the crystal's structure and ground state.", "The gap in r²SCAN+U may be too narrow, but a U on Mo or W can also open a gap in a crystal that is really a metal.", "r²SCAN+U can choose the wrong magnetic order, or give one to a crystal that really has none."], "caution": "The crystal's structure or ground state is in some doubt; see the notes after the results.", "values": {"filled_shells": {"Sn 5s": {"electrons_per_atom": 0.6, "centre_eV": -7.8, "lower_mark_eV": -8.8, "upper_mark_eV": -4.3}, "Sn 5p": {"electrons_per_atom": 0.9, "centre_eV": -5.35, "lower_mark_eV": -7.0, "upper_mark_eV": -3.1}, "Mo 4d": {"electrons_per_atom": 3.7, "centre_eV": -3.81, "lower_mark_eV": -7.0, "upper_mark_eV": -0.5}, "O 2p": {"electrons_per_atom": 5.0, "centre_eV": -3.88, "lower_mark_eV": -6.9, "upper_mark_eV": -2.1}}, "shares_within_0.3_eV_of_the_valence_band_top_percent": {"Mo 4d": 49, "O 2p": 45, "Sn 5p": 3, "Sn 5s": 1, "the rest": 2}, "shares_within_0.3_eV_of_the_conduction_band_bottom_percent": {"Mo 4d": 70, "O 2p": 24, "Sn 5p": 2, "the rest": 3}, "shares_of_the_highest_filled_state_percent": {"Mo 4d": 48, "O 2p": 48, "Sn 5p": 2, "Sn 5s": 1, "the rest": 2}, "shares_of_the_lowest_empty_state_percent": {"Mo 4d": 70, "O 2p": 23, "Sn 5p": 2, "the rest": 5}}, "structure": {"cell": {"a": 4.725, "c": 9.626}, "sites": [["Sn", "4e", 0, 0, 0.3329], ["Mo", "2a", 0, 0, 0], ["O", "4f", 0.3011, 0.3011, 0], ["O", "8j", 0.3061, 0.3061, 0.3344]], "relaxed_in": "r²SCAN+U (U = 2.7 eV on Mo)", "starting_structure": "a calculated one from the Alexandria database"}, "ground_state": {"method": "r²SCAN+U", "program": "our DFT code", "energy_above_hull_meV_per_atom": 17, "magnetic_order": "antiferromagnetic"}, "notes_on_the_results": {"notes": ["The remaining notes are on the crystal's structure and ground state.", "The electrons with a U may settle in several states, and this is the lowest that a search found in this cell."]}, "run_times": {"this_property": ["Our DFT code, r²SCAN+U single point with density of states (36 atoms, 54 k-points, 432-point k-mesh for the density of states, spin-polarised): 2.1 min on 16 vCPUs (AMD EPYC)."]}}